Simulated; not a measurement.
{"formula": "Cr3N", "space_group": "C222_1", "property": "electric field gradients and quadrupole couplings", "method": {"name": "r²SCAN", "program": "dft", "known_error": "In our tests on 74 crystals, none a known magnet or with a U, 83 quadrupole couplings lay typically 10% from the measured ones, but small ones can be far off, and in four salts with nearly degenerate d orbitals Fe's Mössbauer splittings were mostly 1.6 to 3 times too large."}, "notes": ["The gradients are for atoms at rest. Vzz is the tensor's principal value of largest size. A coupling is the size of eQVzz/h, for the isotope's tabulated quadrupole moment Q (Stone, IAEA, INDC(NDS)-0833, 2021). A site's number counts its element's sites in the structure's order.", "The gradients are those of the magnetic state, whose order, uneven filling of the orbitals or slight distortion can give a site a gradient or an asymmetry that the structure's symmetry forbids. Where it makes a site's atoms differ, the largest is given. An NQR line leaves out the hyperfine field of that order, which would split it.", "The remaining notes are on the crystal's structure and ground state.", "r²SCAN can give a metal moments that are too large, or that the real one lacks, and can choose the wrong order.", "r²SCAN puts the magnetic metals Cr, Fe and Co too low in energy beside many of their compounds, so this crystal's energy above the hull may be too high."], "caution": "Some of these results are doubtful; see the notes after them.", "values": {"sites": {"Cr1": {"Vzz_1e21_V_per_m2": 2.67, "asymmetry": 0.89, "isotope": "53Cr", "quadrupole_coupling_size_MHz": 9.68, "highest_NQR_line_MHz": 5.44}, "Cr2": {"Vzz_1e21_V_per_m2": -3.45, "asymmetry": 0.35, "isotope": "53Cr", "quadrupole_coupling_size_MHz": 12.5, "highest_NQR_line_MHz": 6.38}, "N": {"Vzz_1e21_V_per_m2": -1.08, "asymmetry": 0.24, "Vzz_axis": "at 13° to its shortest bond (to Cr)", "isotope": "14N", "quadrupole_coupling_size_MHz": 0.532, "highest_NQR_line_MHz": 0.43}}}, "structure": {"cell": {"a": 4.778, "b": 8.434, "c": 4.562}, "sites": [["Cr", "4a", 0.1896, 0, 0], ["Cr", "8c", 0.1814, 0.3314, 0.0192], ["N", "4b", 0, 0.1612, 0.25]], "relaxed_in": "r²SCAN", "starting_structure": "a calculated one, made by putting other elements into a structure from the Materials Project or the Crystallography Open Database and relaxing it with the learned potential PET-OMat"}, "ground_state": {"method": "r²SCAN", "program": "dft", "energy_above_hull_meV_per_atom": 162, "magnetic_order": "antiferromagnetic"}, "notes_on_the_results": {"notes": ["By Löwdin's projections, N's p orbital along the axis of Vzz holds 1.45 electrons, and the two across it 1.41 each on average. These counts move charge from anions to cations, so they compare only between sites with like neighbours, and to about 0.03 electron. In our tests an imbalance of under 0.2 electron followed the gradient poorly.", "At Cr1 and Cr2, a coarser mesh of k-points may change the gradient by up to a quarter, or by 0.04 × 10²¹ V/m² where it is small.", "Where the asymmetry is near 1, Vzz's sign and axis say little.", "The remaining notes are on the crystal's structure and ground state.", "The crystal's relaxation began in space group P6_322 with 8 atoms in the primitive cell, and didn't keep that symmetry."]}, "run_times": {"this_property": ["r²SCAN single point with electric field gradients, 2 runs (16 atoms, spin-polarised): 40 s (486 k-points) and 41 s (1,000 k-points) on 16 vCPUs (AMD EPYC).", "r²SCAN single point (16 atoms, 486 k-points, spin-polarised): 32 s on 16 vCPUs (AMD EPYC).", "Together these used 30 vCPU-minutes."]}}